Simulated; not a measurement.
{"formula": "Cs2Ca2BiAs", "space_group": "P4mm", "property": "relaxed structure and formation energy", "method": {"name": "r²SCAN+rVV10", "program": "dft"}, "notes": ["A learned potential took the relaxation's first steps, and DFT finished it. No distortion of lower symmetry was looked for, except any that an order of spins or orbitals brings, so the crystal may be unstable against one.", "The values with spin–orbit coupling rest on a further run, with no atom moved. All the others leave it out.", "The hull is built from a list of measured and predicted phases of these elements, in the same method. Most of those were relaxed by a learned potential and then loosely by DFT, which in a few left the potential's cell as it was.", "Without spin–orbit coupling, which lowers free atoms of Tl, Pb, Bi and Po, the cohesive energy is too high.", "A label such as Cs1 counts that element's sites, in the structure's order.", "The formation energy is relative to bcc Cs, fcc Ca, rhombohedral Bi and grey As.", "Our list of phases has no other structure of this formula, so none was compared.", "Without spin–orbit coupling, the gap in r²SCAN+rVV10 of a compound of Pb, Bi or Po can be far wider than the real one, as it is in PbTe and Bi₂Te₃.", "With spin–orbit coupling a gap in r²SCAN+rVV10 is usually too narrow, so it needn't be nearer the real one than the gap without."], "values": {"formation_energy_eV_per_atom": -0.988, "energy_above_hull_meV_per_atom": 14, "cohesive_energy_eV_per_atom": 2.92, "band_gap_eV": 1.68, "gap_is_direct": false, "least_direct_gap_eV": 1.71, "density_g_per_cm3": 4.33, "volume_Å3_per_atom": 40.23, "magnetic_order": "none", "formation_energy_with_spin_orbit_eV_per_atom": -0.979, "band_gap_with_spin_orbit_eV": 1.27, "least_direct_gap_with_spin_orbit_eV": 1.29, "dimensions_of_bonding": 3, "is_polar": true, "nearest_neighbours_Å": {"Ca–As": 2.99, "Ca–Bi": 3.19, "Cs–Bi": 3.8, "Cs–As": 3.85}, "neighbours": {"Cs1": "1 Bi at 3.80 Å, 4 Ca at 4.01 Å, 4 As at 4.09 Å and 4 Cs at 4.36 Å", "Cs2": "1 As at 3.85 Å, 4 Bi at 4.07 Å, 4 Ca at 4.27 Å and 4 Cs at 4.36 Å", "Ca": "2 As at 2.99 Å, 2 Bi at 3.19 Å, 4 Ca at 3.75 Å and 2 Cs at 4.01 Å", "Bi": "4 Ca at 3.19 Å and 5 Cs (1 at 3.80 and 4 at 4.07 Å) [1 more Cs at 4.79 Å]", "As": "4 Ca at 2.99 Å and 5 Cs (1 at 3.85 and 4 at 4.09 Å)"}, "lowest_mixture_of_other_formulas": [{"formula": "CsCaAs", "space_group": "P4/nmm", "share_of_atoms": 0.5, "formation_energy_eV_per_atom": -1.081, "structure_is_by_analogy": true}, {"formula": "CsCaBi", "space_group": "P4/nmm", "share_of_atoms": 0.5, "formation_energy_eV_per_atom": -0.924, "structure_is_by_analogy": true}], "energy_above_that_mixture_meV_per_atom": 14}, "structure": {"cell": {"a": 5.301, "c": 8.591}, "sites": [["Cs", "1a", 0, 0, 0], ["Cs", "1b", 0.5, 0.5, 0.2591], ["Ca", "2c", 0.5, 0, 0.6493], ["Bi", "1a", 0, 0, 0.4425], ["As", "1b", 0.5, 0.5, 0.8107]], "relaxed_in": "r²SCAN+rVV10", "before_relaxation": {"source": "a calculated one from the Open Quantum Materials Database", "space_group": "P4mm", "cell": {"a": 5.354, "c": 8.803}, "sites": [["Cs", "1a", 0, 0, 0], ["Cs", "1b", 0.5, 0.5, 0.2698], ["Ca", "2c", 0.5, 0, 0.6522], ["Bi", "1a", 0, 0, 0.4447], ["As", "1b", 0.5, 0.5, 0.8107]]}}, "notes_on_the_results": {"notes": ["No moments survive from a start with parallel spins.", "The band gap is indirect, from Z to Γ. The least direct gap lies at Γ."], "on_the_method": {"known_error": "On compounds with a large volume per atom in our tests, it missed measured formation enthalpies by 0.06 eV per atom and volumes by 1.7% on average. Its competing phases and elements may have used any of our builds. Put on one zero, their energies agreed within 0.13 meV per atom in nine of ten, but about one magnetic run in fifty ended in another state."}}, "run_times": {"relaxation_and_ground_state": ["The learned potential PET-MAD, first guess at the structure, which DFT may not use (6 atoms): 13 s on 4 vCPUs (AMD EPYC).", "r²SCAN+rVV10 single point, 2 runs (6 atoms, 36 k-points): 9 s and 15 s (spin-polarised) on 4 vCPUs (Intel Xeon).", "r²SCAN+rVV10 relaxation, 2 runs (6 atoms): 19 s (36 k-points, 6 steps) and 24 s (150 k-points, 2 steps) on 4 vCPUs (Intel Xeon).", "r²SCAN+rVV10 single point with band energies, 2 runs (6 atoms, 36 k-points): 13 s (bands at 12 k-points) and 23 s (bands at 46 k-points) on 4 vCPUs (Intel Xeon).", "r²SCAN+rVV10+SOC single point with band energies (6 atoms, 36 k-points, bands at 11 k-points): 28 s on 4 vCPUs (Intel Xeon).", "r²SCAN+rVV10+SOC single point with band energies (6 atoms, 36 k-points, with a search for the band edges over many further k-points): 6 s on 16 vCPUs (Intel Xeon).", "Together these used 11 vCPU-minutes."]}}